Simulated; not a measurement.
{"formula": "Ra2ScIrO6", "space_group": "Fm-3m", "property": "relaxed structure and formation energy", "method": {"name": "r²SCAN", "program": "our DFT code", "known_error": "On oxides and halides in our tests, it missed measured formation enthalpies by 0.07 eV per atom and volumes by 1% on average."}, "notes": ["A learned potential took the relaxation's first steps, and DFT finished it. No distortion of lower symmetry was looked for, except any that an order of spins or orbitals brings, so the crystal may be unstable against one.", "The values with spin–orbit coupling rest on a further run, with no atom moved and the spins started along c. All the others leave it out. In our tests on six compounds, our DFT code and VASP differed by 0.01 eV per atom on average in the coupling's effect on the formation energy.", "The hull is built from a list of measured and predicted phases of these elements, in the same method. Most of those were relaxed by a learned potential and then loosely by DFT, which in a few left the potential's cell as it was.", "In our tests the cohesive energies of 22 transition metals missed by 0.4 eV per atom on average, and a compound carries its elements' errors in proportion.", "The states at the Fermi level are averaged over about 0.1 eV.", "The formation energy is relative to bcc Ra, hcp Sc (ferromagnetic in r²SCAN, unlike the real metal; the moments lower that metal by about 40 meV per Sc atom), fcc Ir and O₂ molecules.", "Our list of phases has no other structure of this formula, so none was compared.", "Nearly all the compounds of Ra from which the hull is built are copies of like elements' compounds, so a missing competing phase is likelier than usual.", "Radium has no stable isotope, so this crystal is radioactive.", "Without a U, r²SCAN can turn an insulating oxide or halide with moments into a metal.", "The magnetic orders were compared without spin–orbit coupling, which is strong on Ir, and can change which is lowest.", "r²SCAN can give a metal moments that are too large, or that the real one lacks, and can choose the wrong order."], "caution": "Some of these results are doubtful; see the notes after them.", "values": {"formation_energy_eV_per_atom": -2.543, "energy_above_hull_meV_per_atom": 0, "cohesive_energy_eV_per_atom": 5.66, "band_gap_eV": 0.0, "states_at_fermi_level_per_eV_per_atom": 0.28, "unenhanced_sommerfeld_coefficient_mJ_per_K2_per_mol_of_atoms": 0.67, "density_g_per_cm3": 9.3, "volume_Å3_per_atom": 14.02, "magnetic_order": "ferromagnetic", "kind_of_order_is_decided_in_this_method": true, "net_moment_μB_per_formula_unit": 2.0, "formation_energy_with_spin_orbit_eV_per_atom": -2.554, "band_gap_with_spin_orbit_eV": 0.0, "states_at_fermi_level_with_spin_orbit_per_eV_per_atom": 0.29, "dimensions_of_bonding": 3, "is_polar": false, "nearest_neighbours_Å": {"Ir–O": 1.99, "Sc–O": 2.13, "Ra–O": 2.92}, "neighbours": {"Ra": "12 O at 2.92 Å [RaO₁₂ cuboctahedron]", "Sc": "6 O at 2.13 Å [ScO₆ octahedron]", "Ir": "6 O at 1.99 Å [IrO₆ octahedron]", "O": "1 Ir at 1.99 Å, 1 Sc at 2.13 Å (Ir–O–Sc 180°) and 4 Ra at 2.92 Å"}, "shortest_distances_of_other_pairs_Å": {"Ra–Sc": 3.57, "Ra–Ir": 3.57}, "lowest_mixture_of_other_formulas": [{"formula": "Ra2IrO5", "space_group": "Pnma", "share_of_atoms": 0.4, "formation_energy_eV_per_atom": -1.979, "structure_is_by_analogy": true}, {"formula": "Ra3Sc4O9", "space_group": "R-3m", "share_of_atoms": 0.267, "formation_energy_eV_per_atom": -3.443, "structure_is_by_analogy": true}, {"formula": "RaIrO3", "space_group": "P6_3/mmc", "share_of_atoms": 0.25, "formation_energy_eV_per_atom": -1.775, "structure_is_by_analogy": true}, {"formula": "Sc2O3", "space_group": "Ia-3", "share_of_atoms": 0.083, "formation_energy_eV_per_atom": -3.857, "structure_is_from": "the Materials Project"}], "energy_above_that_mixture_meV_per_atom": -68}, "structure": {"cell": {"a": 8.246}, "sites": [["Ra", "8c", 0.25, 0.25, 0.25], ["Sc", "4a", 0, 0, 0], ["Ir", "4b", 0.5, 0.5, 0.5], ["O", "24e", 0.2584, 0, 0]], "relaxed_in": "r²SCAN", "before_relaxation": {"source": "a guess, made by putting other elements into another crystal's structure, with its cell estimated from like compounds, by learned potentials and a fit to DFT's volumes", "space_group": "Fm-3m", "cell": {"a": 8.239}, "sites": [["Ra", "8c", 0.25, 0.25, 0.25], ["Sc", "4a", 0, 0, 0], ["Ir", "4b", 0.5, 0.5, 0.5], ["O", "24e", 0.2558, 0, 0]]}}, "notes_on_the_results": {"notes": ["Through its 12 O, Ra shares faces with 6 Ra, 4 Sc and 4 Ir, and corners with 12 Ra. Through its 6 O, Sc shares faces with 8 Ra, and corners with 6 Ir. Through its 6 O, Ir shares faces with 8 Ra, and corners with 6 Sc.", "The relaxed crystal is itself among the listed phases, one built by analogy with a form of Ba₂ScIrO₆.", "The Ir ions lie on a symmetry axis and, by a rough count from the net moment, may have their d level partly filled. Uniform strains that split it led to no clearly lower state, but no run started from a Jahn–Teller distortion that alternates from ion to ion. So r²SCAN could have missed a gap that needs such a distortion, or an order of the orbitals or charges.", "It has no gap, as the valence and conduction bands overlap, by at least 0.38 eV.", "With spin–orbit coupling it has no gap, as the valence and conduction bands, of both spins together, overlap by at least 0.26 eV. Without it there is none, as they overlap by at least 0.38 eV. The two overlaps come from different k-points, so a change in them needn't all be the coupling's.", "By the formula's charges, its Ir has four 5d electrons, and in an octahedron spin–orbit coupling usually leaves such an ion with no moment (J = 0). So the real crystal may well have no moments on Ir, and no order of them. In our tests K₂OsBr₆ and Ba₂YIrO₆ kept their moments even with the coupling, though both are really non-magnetic (Warzanowski et al., doi:10.1103/PhysRevB.108.125120, 2023; and Hammerath et al., arXiv:1707.06027, 2017)."]}, "run_times": {"relaxation_and_ground_state": ["The learned potential PET-MAD, first guess at the structure, which DFT may not use (10 atoms): 12 s on 4 vCPUs (AMD EPYC).", "Our DFT code, r²SCAN single point, 12 runs: from 4 s (10 atoms, 6×6×6 k-mesh, light settings) to 41 s (20 atoms, 108 k-points, spin-polarised, light settings) on 4 vCPUs (AMD EPYC), summing to 2.5 min.", "Our DFT code, r²SCAN single point, 4 runs (spin-polarised): from 11 s (20 atoms, 108 k-points, light settings) to 53 s (40 atoms, 64 k-points, light settings) on 16 vCPUs, summing to 2.4 min.", "Our DFT code, r²SCAN relaxation, 3 runs (spin-polarised): from 37 s (10 atoms, 7×7×7 k-mesh, 5 steps) to 2.9 min (40 atoms, 100 k-points, 5 steps) on 16 vCPUs (Intel Xeon), summing to 4.5 min.", "Our DFT code, r²SCAN single point with band energies, 2 runs (10 atoms, 1,024 k-points, spin-polarised): 8 s (bands at 68 k-points) and 27 s (bands at 200 k-points) on 16 vCPUs.", "Our DFT code, r²SCAN single point with band energies, 2 runs (10 atoms, 1,024 k-points, spin-polarised): 21 s (bands at 9 k-points) and 21 s (bands at 3 k-points) on 4 vCPUs (AMD EPYC).", "Our DFT code, r²SCAN single point with density of states (10 atoms, 5×5×5 k-mesh, 10×10×10 k-mesh for the density of states, spin-polarised): 11 s on 4 vCPUs (AMD EPYC).", "Our DFT code, r²SCAN+SOC single point with density of states (10 atoms, 5×5×5 k-mesh, 10×10×10 k-mesh for the density of states): 52 s on 16 vCPUs (AMD EPYC).", "Our DFT code, r²SCAN+SOC single point with band energies (10 atoms, 5×5×5 k-mesh, bands at 14 k-points): 69 s on 4 vCPUs (AMD EPYC).", "Together these used 2.6 vCPU-hours."]}}